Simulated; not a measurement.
{"formula": "Tl3SnBr6", "space_group": "R-3", "property": "relaxed structure and formation energy", "method": {"name": "r²SCAN+rVV10", "program": "our DFT code"}, "notes": ["A learned potential took the relaxation's first steps, and DFT finished it. No distortion of lower symmetry was looked for, except any that an order of spins or orbitals brings, so the crystal may be unstable against one.", "The values with spin–orbit coupling rest on a further run, with no atom moved. All the others leave it out. In our tests on six compounds, our DFT code and VASP differed by 0.01 eV per atom on average in the coupling's effect on the formation energy.", "The hull is built from a list of measured and predicted phases of these elements, in the same method. Most of those were relaxed by a learned potential and then loosely by DFT, which in a few left the potential's cell as it was.", "Without spin–orbit coupling, which lowers free atoms of Tl, Pb, Bi and Po, the cohesive energy is too high.", "A label such as Sn1 counts that element's sites, in the structure's order.", "The formation energy is relative to hcp Tl, grey Sn and solid Br₂.", "Our list of phases has no other structure of this formula, so none was compared.", "Without spin–orbit coupling, the gap in r²SCAN+rVV10 of a halide of Tl or Pb is typically about 10% too narrow."], "caution": "Some of these results are doubtful; see the notes after them.", "values": {"formation_energy_eV_per_atom": -0.851, "energy_above_hull_meV_per_atom": 64, "cohesive_energy_eV_per_atom": 2.79, "band_gap_eV": 0.66, "gap_is_direct": false, "least_direct_gap_eV": 0.71, "density_g_per_cm3": 5.68, "volume_Å3_per_atom": 35.41, "magnetic_order": "none", "formation_energy_with_spin_orbit_eV_per_atom": -0.798, "band_gap_with_spin_orbit_eV": 0.7, "least_direct_gap_with_spin_orbit_eV": 0.76, "dimensions_of_bonding": 3, "is_polar": false, "nearest_neighbours_Å": {"Sn–Br": 2.63, "Tl–Br": 3.16}, "neighbours": {"Tl": "6 Br at 3.16 to 3.57 Å [1 more Br at 4.08 Å]", "Sn1": "6 Br at 2.93 Å [SnBr₆ octahedron]", "Sn2": "6 Br at 2.63 Å [SnBr₆ octahedron]", "Br1": "1 Sn at 2.93 Å and 3 Tl (1 at 3.16, 1 at 3.20 and 1 at 3.24 Å)", "Br2": "1 Sn at 2.63 Å and 3 Tl (1 at 3.33, 1 at 3.56 and 1 at 3.57 Å)"}, "lowest_mixture_of_other_formulas": [{"formula": "Tl2SnBr6", "space_group": "P2_1/c", "share_of_atoms": 0.45, "formation_energy_eV_per_atom": -0.897, "structure_is_from": "Alexandria"}, {"formula": "Tl3SnBr5", "space_group": "P2_12_12_1", "share_of_atoms": 0.45, "formation_energy_eV_per_atom": -0.927, "structure_is_by_analogy": true}, {"formula": "TlBr", "space_group": "Pm-3m", "share_of_atoms": 0.1, "formation_energy_eV_per_atom": -0.954, "structure_is_from": "the Materials Project"}], "energy_above_that_mixture_meV_per_atom": 64}, "structure": {"cell": {"a": 12.993, "c": 14.531}, "sites": [["Tl", "18f", 0.0558, 0.2576, 0.2236], ["Sn", "3a", 0, 0, 0], ["Sn", "3b", 0, 0, 0.5], ["Br", "18f", 0.0458, 0.2021, 0.8832], ["Br", "18f", 0.084, 0.1911, 0.604]], "relaxed_in": "r²SCAN+rVV10", "before_relaxation": {"source": "a calculated one from the Alexandria database", "space_group": "R-3", "cell": {"a": 13.354, "c": 15.379}, "sites": [["Tl", "18f", 0.043, 0.2522, 0.2199], ["Sn", "3a", 0, 0, 0], ["Sn", "3b", 0, 0, 0.5], ["Br", "18f", 0.0406, 0.1953, 0.8828], ["Br", "18f", 0.0896, 0.1889, 0.5991]]}}, "notes_on_the_results": {"notes": ["With a gap as narrow as this crystal's, r²SCAN+rVV10 can put the wrong valley lowest, as it does in Ge.", "Through its 6 Br, Tl shares edges with 3 Tl and 2 Sn, and corners with 6 Tl (Tl–Br–Tl 105 to 139°) and 2 Sn. Through its 6 Br, each Sn shares edges with 6 Tl, and corners with 6 Tl.", "The relaxed crystal is itself among the listed phases, one from Alexandria.", "No moments survive from a start with parallel spins.", "The band gap is indirect, from the zone-boundary point k = (0, 1, 0.5) to Γ. The least direct gap lies at the zone-boundary point k = (0, 1, 0.5). Here k is in the reciprocal axes of the conventional cell."], "on_the_method": {"known_error": "On compounds with a large volume per atom in our tests, it missed measured formation enthalpies by 0.06 eV per atom and volumes by 1.7% on average. Its competing phases and elements may have used any of our builds. Put on one zero, their energies agreed within 0.13 meV per atom in nine of ten, but about one magnetic run in fifty ended in another state."}}, "run_times": {"relaxation_and_ground_state": ["The learned potential PET-MAD, first guess at the structure, which DFT may not use (20 atoms): 25 s on 4 vCPUs (AMD EPYC).", "Our DFT code, r²SCAN+rVV10 single point (20 atoms, 3×3×3 k-mesh, spin-polarised): 16 s on 16 vCPUs (Intel Xeon).", "Our DFT code, r²SCAN+rVV10 single point (20 atoms, 3×3×3 k-mesh): 15 s on 4 vCPUs (Intel Xeon).", "Our DFT code, r²SCAN+rVV10 relaxation, 3 runs (20 atoms): from 5 s (32 k-points, 2 steps) to 34 s (3×3×3 k-mesh, 11 steps) on 16 vCPUs, summing to 47 s.", "Our DFT code, r²SCAN+rVV10 single point with band energies, 2 runs (20 atoms, 54 k-points): 17 s (bands at 6 k-points) and 38 s (bands at 55 k-points) on 16 vCPUs (Intel Xeon).", "Our DFT code, r²SCAN+rVV10+SOC single point with band energies (20 atoms, 3×3×3 k-mesh, bands at 10 k-points): 21 s on 16 vCPUs (Intel Xeon).", "Together these used 40 vCPU-minutes."]}}